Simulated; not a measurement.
{"formula": "Hf6RhSb2", "space_group": "P-62m", "property": "phonon-limited electrical resistivity", "method": {"name": "Harmonic phonons and their coupling to the electrons by linear response in r²SCAN, without spin–orbit coupling, and then the Boltzmann equation, whose result our own script scales to the converged plasma energy", "program": "dft", "known_error": "In our tests it gave 0.35 to 1.6 times the measured resistivities of 37 compounds, and typically 0.85 times."}, "notes": ["The mesh of phonons stands for a supercell 14 Å wide. The electrons' smearing of 0.4 eV, with which the phonons were calculated, can hide a weak charge-density wave. For the sums over the Fermi surface, the phonons and their coupling were interpolated onto a much denser mesh.", "The resistivity that is given without an axis is the inverse of the conductivity's mean over directions, the mean free path is a mean too, and the plasma energy a root mean square.", "In our tests on 20 superconductors, λ in r²SCAN was typically 1.5 times the value inferred from experiment."], "caution": "Some of these results are doubtful; see the notes after them.", "structure": {"cell": {"a": 7.782, "c": 3.599}, "sites": [["Hf", "3f", 0.4018, 0, 0], ["Hf", "3g", 0.7516, 0, 0.5], ["Rh", "1a", 0, 0, 0], ["Sb", "2d", "1/3", "2/3", 0.5]], "relaxed_in": "r²SCAN", "starting_structure": "a calculated one from the Open Quantum Materials Database"}, "values": {"resistivity_300K_microohm_cm": 44, "resistivity_by_axis_300K_microohm_cm": {"a": 130, "c": 19}, "resistivity_rise_300K_percent_per_K": 0.35, "resistivity_77K_microohm_cm": 8.7, "resistivity_of_8nm_wire_along_best_of_three_axes_300K_microohm_cm": 22, "current_weighted_mean_free_path_300K_nm": 4.3, "drude_lifetime_300K_fs": 9.0, "electronic_thermal_conductivity_by_wiedemann_franz_300K_W_per_m_K": 17, "plasma_energy_eV": 3.5, "plasma_energy_by_axis_eV": {"a": 1.8, "c": 5.5}, "root_mean_square_fermi_speed_1e6_m_per_s": 0.45, "states_of_both_spins_at_fermi_level_per_eV_per_atom": 0.5, "electron_phonon_coupling_lambda": 0.38, "transport_electron_phonon_coupling": 0.47, "phonon_energy_below_which_half_of_the_transport_coupling_lies_meV": 11, "phonon_energy_below_which_half_of_the_resistivity_at_77K_lies_meV": 10}, "ground_state": {"method": "r²SCAN", "program": "dft", "energy_above_hull_meV_per_atom": 0, "magnetic_order": "none"}, "notes_on_the_results": {"notes": ["In μΩ cm, the resistivity is 1207 times the transport coupling, λ_tr, over the square of the plasma energy in eV, times 0.98 for how fully 300 K excites the phonons, and times 0.98 for the rest: the current favours the states that scatter least, and the bands change within kT of the Fermi level. The rise with temperature and the value at 77 K are by Ziman's formula, which at 77 K lay 10 to 80% above the full Boltzmann equation in our tests.", "The wire is a square one along c, the best of three directions at right angles, whose walls scatter every electron diffusely. Wires in other directions may differ: in our two tests on cubic metals, they gave up to 7% more in NiAl, and about twice as much in ReO₃.", "The mean free path isn't scaled to the converged plasma energy, and its convergence with the mesh for the Fermi surface wasn't checked. With an eighth of the points on the mesh for the Fermi surface, the resistivity comes out within 1%, and the wire's differs by 1%. The full mesh's density of states is within 3% of the converged one. The phonons' own mesh wasn't refined."]}, "run_times": {"this_property": ["r²SCAN single point, 2 runs (9 atoms): 20 s (63 k-points) and 54 s (686 k-points) on 4 vCPUs (Intel Xeon).", "r²SCAN relaxation (9 atoms, 275 k-points, 6 steps): 55 s on 4 vCPUs (Intel Xeon).", "r²SCAN DFPT electron–phonon coupling with its ground state, Boltzmann resistivity and Eliashberg equations (9 atoms, 128 k-points, 16-point q-mesh, 3,456-point fine k- and q-mesh): 12 min on 60 vCPUs (Intel Xeon).", "Together these used 13 vCPU-hours."]}}